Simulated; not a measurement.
{"formula": "SeO2", "space_group": "Pmc2_1", "property": "core-level binding energy in X-ray photoemission", "of": {"line": "O 1s"}, "method": {"name": "HSE06 without the valence electrons' spin–orbit coupling, with a core electron taken out of one atom in a supercell of 96 atoms, and the valence electrons relaxed (ΔSCF)", "program": "dft", "known_error": "In our tests without moments, this calculation in HSE06 missed 25 measured lines of B to Ti by 0.45 eV on average, mostly on the low side."}, "notes": ["The hole leaves the supercell charged. The DFT code adds 0.42 eV for its periodic images, with the electrons' permittivity of 3.3 to 4.7 that it gives in r²SCAN.", "Counted from the valence band's top, an energy tells as much of that top as of the atom's charge, and a spectrum that is counted from the Fermi level would lie higher.", "The sites of O are numbered as the structure lists them, and a value without a site is the mean over its atoms.", "The energies are the calculation's own, with no measured line to set their scale. In the supercell, the DFT code's search for a lower state of the electrons was off. Satellites, vibrations and surfaces are left out.", "The remaining notes are on the crystal's structure and ground state.", "The gap in r²SCAN+rVV10 is typically 20 to 30% too narrow, by our tests."], "structure": {"cell": {"a": 5.081, "b": 4.496, "c": 14.602}, "sites": [["Se", "2a", 0, 0.0252, 0], ["Se", "2a", 0, 0.4576, 0.2522], ["Se", "2b", 0.5, 0.1651, 0.6892], ["Se", "2b", 0.5, 0.4123, 0.9418], ["O", "2a", 0, 0.1024, 0.2321], ["O", "2a", 0, 0.3264, 0.474], ["O", "2b", 0.5, 0.0254, 0.5864], ["O", "2b", 0.5, 0.4428, 0.3397], ["O", "4c", 0.249, 0.4409, 0.669], ["O", "4c", 0.2502, 0.1366, 0.9195]], "relaxed_in": "r²SCAN+rVV10", "starting_structure": "a calculated one from the Materials Project"}, "values": {"binding_energy_from_the_valence_band_top_eV": 527.57, "binding_energy_from_the_valence_band_top_by_site_eV": {"O1": 527.14, "O2": 527.13, "O3": 527.16, "O4": 527.19, "O5": 527.97, "O6": 528.0}, "counted_from": "the valence band's top"}, "ground_state": {"method": "r²SCAN+rVV10", "program": "dft", "energy_above_hull_meV_per_atom": 0, "magnetic_order": "none"}, "notes_on_the_results": {"notes": ["The same calculation in plain r²SCAN gives a mean of 528.90 eV. Part of that difference is the core's own, and alike in all of the element's crystals."]}, "run_times": {"this_property": ["HSE06 single point (24 atoms, 16 k-points): 25 s on 16 vCPUs (AMD EPYC).", "r²SCAN DFPT permittivity and Born charges with their ground state (24 atoms, 32 k-points, further k-points of its own for the field's response): 28 s on 16 vCPUs (AMD EPYC).", "pydefect, image-charge correction: 2 s on 4 vCPUs (AMD EPYC).", "HSE06 ΔSCF core-level binding energy from a ground state and a spin-polarised core-hole run, 6 runs (96 atoms, 4 k-points): 42 to 62 min each on 32 vCPUs, summing to 5.6 h.", "r²SCAN+rVV10 single point (24 atoms, 16 k-points): 14 s on 4 vCPUs (AMD EPYC).", "r²SCAN single point (24 atoms, 16 k-points): 10 s on 4 vCPUs (AMD EPYC).", "r²SCAN ΔSCF core-level binding energy from a ground state and a spin-polarised core-hole run, 6 runs (96 atoms, 4 k-points): 84 s to 2.0 min each on 16 vCPUs (AMD EPYC), summing to 10 min.", "Together these used 182 vCPU-hours."]}}